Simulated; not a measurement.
{"formula": "CaAl2Cl8", "space_group": "I4_1/acd", "property": "band gap under pressure", "method": {"name": "r²SCAN+rVV10, from cells of slightly less and more volume with the shape and atoms relaxed, at 0 K", "program": "dft", "known_error": "In our tests of r²SCAN on nine mostly stiff crystals without moments, the gap's dE/d ln V was on average 1.0 eV from the measured one and its dE/dP 7 meV per GPa, though a soft crystal's error per GPa can be many times that."}, "notes": ["The remaining notes are on the crystal's structure and ground state.", "A real form can lie above another if it is made at high pressure or temperature. DFT can also misrank two forms, as r²SCAN puts rutile above anatase, and hcp Co above bcc.", "The gap of a halide in r²SCAN+rVV10 is typically 25 to 35% too narrow, by our tests."], "caution": "The crystal's structure or ground state is in some doubt; see the notes after the results.", "values": {"gap_slope_with_pressure_meV_per_GPa": 67.4, "gap_slope_with_log_volume_eV": -1.04, "least_direct_gap_slope_with_log_volume_eV": -1.11, "hydrostatic_bulk_modulus_GPa": 15.4}, "structure": {"origin_choice": 2, "cell": {"a": 11.279, "c": 19.433}, "sites": [["Ca", "8a", 0, 0.25, 0.375], ["Al", "16e", 0.0248, 0, 0.25], ["Cl", "32g", 0.0866, 0.0288, 0.8386], ["Cl", "32g", 0.0913, 0.1228, 0.0066]], "relaxed_in": "r²SCAN+rVV10", "starting_structure": "a calculated one from the Materials Project"}, "ground_state": {"method": "r²SCAN+rVV10", "program": "dft", "energy_above_hull_meV_per_atom": 9, "band_gap_eV": 6.16, "magnetic_order": "none"}, "notes_on_the_results": {"notes": ["With 2% less and more volume (steps of 0.02 in ln V), and the shape and atoms relaxed, the pressure changes by +0.32 and −0.29 GPa, which is a bulk modulus of 15.4 GPa. Each 1% of volume changes a by 0.31% and c by 0.38%.", "The r²SCAN+rVV10 gap changes by +21 meV when squeezed and by −21 meV when stretched, so dE/d ln V is −1.04 eV and dE/dP is 67.4 meV per GPa.", "The least direct gap changes by +22 meV when squeezed and by −22 meV when stretched, so its dE/d ln V is −1.11 eV and its dE/dP is 72.0 meV per GPa.", "The remaining notes are on the crystal's structure and ground state.", "Another structure of this formula, one built by analogy with a form of SrAl₂Cl₈, in space group P2/c, lies 7 meV per atom below the crystal."]}, "run_times": {"this_property": ["r²SCAN+rVV10 relaxation in a fixed cell, 7 runs (44 atoms, 32 k-points): from 16 s (1 step) to 45 s (5 steps) on 16 vCPUs (AMD EPYC), summing to 3.4 min.", "r²SCAN+rVV10 single point with band energies, 3 runs (44 atoms, 2×2×2 k-mesh, bands at 10 k-points): 15 to 23 s each on 16 vCPUs (AMD EPYC), summing to 54 s.", "Together these used 69 vCPU-minutes."]}}